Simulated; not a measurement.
{"formula": "Bi3InSe6", "space_group": "P2_1/m", "property": "refractive index and optical absorption", "method": {"name": "r²SCAN with spin–orbit coupling, by independent particles, with the shift that would give HSE06's gap without the coupling, and without excitons, local fields or phonons", "program": "dft", "known_error": "In our tests it missed 15 measured gaps of compounds of Tl, Pb or Bi by 0.4 eV on average, mostly too low, and eight refractive indices were 4% too high."}, "notes": ["Each transition is smeared by 0.1 eV, which limits how well an onset is placed.", "Local fields would lower the index and the absorption most for light polarised perpendicular to its layers. In our tests on four layered semiconductors, that index less the one within the layers was 0.2 to 0.6 too high, so a large birefringence may be half the real one, and a small one many times too small or of the wrong sign.", "The remaining notes are on the crystal's structure and ground state.", "The ground state's band edges weren't searched for again with spin–orbit coupling, so its gap with that may be too wide. The ground state's two gaps alone don't show whether spin–orbit coupling has inverted the bands.", "Without spin–orbit coupling, the gap in r²SCAN+rVV10 of a compound of Pb, Bi or Po can be far wider than the real one, as it is in PbTe and Bi₂Te₃.", "With spin–orbit coupling a gap in r²SCAN+rVV10 is usually too narrow, unless the bands are inverted, so it needn't be nearer the real one than the gap without."], "caution": "The crystal's structure or ground state is in some doubt; see the notes after the results.", "structure": {"cell": {"a": 9.526, "b": 4.068, "c": 14.692, "beta": 92.08}, "sites": [["Bi", "2e", 0.0121, 0.25, 0.1453], ["Bi", "2e", 0.4425, 0.25, 0.7183], ["Bi", "2e", 0.8512, 0.25, 0.4372], ["In", "2e", 0.6573, 0.25, 0.9527], ["Se", "2e", 0.1503, 0.25, 0.4277], ["Se", "2e", 0.1596, 0.25, 0.9821], ["Se", "2e", 0.1561, 0.25, 0.7193], ["Se", "2e", 0.5202, 0.25, 0.1099], ["Se", "2e", 0.5337, 0.25, 0.4074], ["Se", "2e", 0.7989, 0.25, 0.7959]], "relaxed_in": "r²SCAN+rVV10", "starting_structure": "a calculated one from the Alexandria database"}, "values": {"refractive_index_at_long_wavelengths": 3.75, "electronic_permittivity": 14.0, "refractive_index_at_589_nm": 4.6, "refractive_index_at_589_nm_by_polarisation": {"at 12° from c": 4.42, "at 10° from a": 4.56, "along b": 4.82}, "birefringence_at_long_wavelengths": 0.3, "birefringence_at_589_nm": 0.396, "abbe_number": null, "onset_of_direct_absorption_at_1_per_μm_eV": 1.11, "onset_above_band_gap_eV": 0.3, "onset_of_direct_absorption_at_10_per_μm_eV": 1.69, "direct_absorption_at_589_nm_per_μm": 26, "efficiency_of_an_ideal_solar_cell_0.5_μm_thick_by_direct_absorption_percent": 22.5}, "ground_state": {"method": "r²SCAN+rVV10", "program": "dft", "energy_above_hull_meV_per_atom": 17, "magnetic_order": "none"}, "notes_on_the_results": {"notes": ["Every transition is moved up by 0.25 eV, which without the coupling would make the least direct gap 1.26 eV, as in HSE06. The coupling narrows r²SCAN's least direct gap by 0.36 eV, to 0.65 eV, which the shift makes 0.90 eV. It narrows r²SCAN's band gap by 0.38 eV, and the same change turns the 1.19 eV in HSE06 into 0.81 eV.", "The polarisations' onsets lie close together: their spread, from where one reaches 1 per μm to where all do, is 0.07 eV.", "Up to 8 eV, the mean ε₂, smoothed by 0.1 eV, has a peak of 18 at 2.9 eV.", "Light of 589 nm lies above the direct gap, so the index there is the real part of a complex one, which we haven't tested and which can change fast with the wavelength. The mean index doesn't rise from 656 nm to 486, where it is 4.50 and 4.32, so it has no Abbe number.", "Sunlight (AM1.5G) offers 53.7 mA/cm² above the band gap of 0.81 eV, of which a film 500 nm thick on a mirror, with no reflection at its front, absorbs 46.4 by direct transitions. With only the radiative loss of a perfect absorber with that gap, a film's efficiency would be 22.5%.", "Without the coupling, by the same functional and shift, absorption would reach 1 per μm at 1.58 eV, which is 0.39 eV above its band gap of 1.19 eV; the spread between polarisations would be 0.24 eV; at 589 nm the absorption would be 7.9 per μm and the index 4.45; a film's efficiency would be 23.1%.", "The remaining notes are on the crystal's structure and ground state.", "The crystal's relaxation moved far from the starting structure.", "Another structure of this formula, one from the Materials Project in space group R3m, lies 12 meV per atom below the crystal."]}, "run_times": {"this_property": ["r²SCAN single point (20 atoms, 20 k-points): 15 s on 4 vCPUs (AMD EPYC).", "r²SCAN single point (20 atoms, 72 k-points): 14 s on 16 vCPUs (AMD EPYC).", "r²SCAN single point with band energies, 4 runs (20 atoms, 48 k-points): from 13 s (bands at 8 k-points) to 42 s (bands at 101 k-points) on 16 vCPUs (AMD EPYC), summing to 1.7 min.", "HSE06 single point with band energies (20 atoms, 30 k-points, bands at 8 k-points): 52 s on 32 vCPUs (AMD EPYC).", "r²SCAN+SOC single point with band energies (20 atoms, 30 k-points, with a search for the band edges over many further k-points): 61 s on 16 vCPUs (AMD EPYC).", "r²SCAN+SOC ground state and band symmetries (20 atoms, 48 k-points): 7.2 min on 16 vCPUs (AMD EPYC).", "r²SCAN+SOC single point with independent-particle optics (20 atoms, 36 k-points, 288-point k-mesh for the optics, 510 bands): 11 min on 16 vCPUs (AMD EPYC).", "r²SCAN single point with independent-particle optics, 2 runs (20 atoms, 255 bands): 57 s (60 k-points, 30-point k-mesh for the optics, k·p interpolation between the k-points) and 96 s (36 k-points, 288-point k-mesh for the optics) on 16 vCPUs (AMD EPYC).", "Together these used 6.7 vCPU-hours."]}}